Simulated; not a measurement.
{"series": "The ions of TiF₂₋ₙ(OH)ₙ, in the gas", "what_changes": "the number of F ligands that OH replaces, n", "about": "These values are gathered from the members' own records, and the series may have further members that aren't given here. A pair of members is compared in the methods that have both. The methods disagree on it if two put it in opposite orders, each by more than any stated margin, and it's otherwise too close to tell if one is within that margin. Signs are counted likewise. A percentage is null where the mean size is within the margin. Agreement between methods doesn't show that they're right.", "quantities": [{"quantity": "the vertical ionisation energy, in eV", "methods_and_checks": ["Single points in PySCF, in a triple-zeta basis with diffuse functions (quadruple zeta for CCSD(T)), on ωB97X-D3(BJ) structures, with a shared spin–orbit shift and, unless the value is vertical, zero-point energy. A member may never have been made. The check that follows covers only the members that are marked as within it. On 24 measured vertical ionisation energies of transition metals' compounds (d⁰ and d¹⁰ halides and oxides, metallocenes and two carbonyls), ωB97M-V is off by a mean of 0.22 eV (2.3%), which passes the limit of 5% that was set beforehand, as do its trends."], "members": [{"member": "TiF2", "note": "It's within the check.", "ωB97M-V": 8.05, "PBE0-D3(BJ)": 8.13, "r²SCAN-D4": 8.08, "B2GP-PLYP-D3(BJ)": 8.08, "CCSD(T)": 8.08}, {"member": "TiF(OH)", "ωB97M-V": 7.44, "PBE0-D3(BJ)": 7.51, "r²SCAN-D4": 7.48, "B2GP-PLYP-D3(BJ)": 7.47, "CCSD(T)": 7.49}], "agreement": {"margin": 0.05, "all methods": {"on_each_member's_sign": {"agree": 2, "disagree": 0}, "on_each_pair's_order": {"agree": 1, "disagree": 0}}, "PBE0-D3(BJ) against ωB97M-V": {"on_each_member's_sign": {"agree": 2, "disagree": 0}, "on_each_pair's_order": {"agree": 1, "disagree": 0}, "mean_difference": 0.075, "mean_absolute_difference_as_percent_of_the_mean_size": 1.0, "mean_absolute_difference_in_changes_between_members_as_percent_of_their_mean_size": 1.6}, "r²SCAN-D4 against ωB97M-V": {"on_each_member's_sign": {"agree": 2, "disagree": 0}, "on_each_pair's_order": {"agree": 1, "disagree": 0}, "mean_difference": 0.035, "mean_absolute_difference_as_percent_of_the_mean_size": 0.5, "mean_absolute_difference_in_changes_between_members_as_percent_of_their_mean_size": 1.6}, "B2GP-PLYP-D3(BJ) against ωB97M-V": {"on_each_member's_sign": {"agree": 2, "disagree": 0}, "on_each_pair's_order": {"agree": 1, "disagree": 0}, "mean_difference": 0.03, "mean_absolute_difference_as_percent_of_the_mean_size": 0.4, "mean_absolute_difference_in_changes_between_members_as_percent_of_their_mean_size": 0.0}, "CCSD(T) against ωB97M-V": {"on_each_member's_sign": {"agree": 2, "disagree": 0}, "on_each_pair's_order": {"agree": 1, "disagree": 0}, "mean_difference": 0.04, "mean_absolute_difference_as_percent_of_the_mean_size": 0.5, "mean_absolute_difference_in_changes_between_members_as_percent_of_their_mean_size": 3.3}}}, {"quantity": "the adiabatic ionisation energy, in eV", "methods_and_checks": ["Single points in PySCF, in a triple-zeta basis with diffuse functions (quadruple zeta for CCSD(T)), on ωB97X-D3(BJ) structures, with a shared spin–orbit shift and, unless the value is vertical, zero-point energy. A member may never have been made. Each ion has the lowest form that any start reached. Other isomers weren't searched for, and may lie lower. The check that follows covers only the members that are marked as within it. On 23 measured adiabatic ionisation energies of transition metals' compounds (small oxides, carbonyls, Cp compounds and three monofluorides), ωB97M-V is off by a mean of 0.22 eV (2.9%), which passes the limit of 5% that was set beforehand, as do its trends."], "members": [{"member": "TiF2", "ωB97M-V": 7.85, "PBE0-D3(BJ)": 7.89, "r²SCAN-D4": 7.87, "B2GP-PLYP-D3(BJ)": 7.89, "CCSD(T)": 7.88}, {"member": "TiF(OH)", "ωB97M-V": 7.25, "PBE0-D3(BJ)": 7.3, "r²SCAN-D4": 7.3, "B2GP-PLYP-D3(BJ)": 7.3, "CCSD(T)": 7.31}], "agreement": {"margin": 0.05, "all methods": {"on_each_member's_sign": {"agree": 2, "disagree": 0}, "on_each_pair's_order": {"agree": 1, "disagree": 0}}, "PBE0-D3(BJ) against ωB97M-V": {"on_each_member's_sign": {"agree": 2, "disagree": 0}, "on_each_pair's_order": {"agree": 1, "disagree": 0}, "mean_difference": 0.045, "mean_absolute_difference_as_percent_of_the_mean_size": 0.6, "mean_absolute_difference_in_changes_between_members_as_percent_of_their_mean_size": 1.7}, "r²SCAN-D4 against ωB97M-V": {"on_each_member's_sign": {"agree": 2, "disagree": 0}, "on_each_pair's_order": {"agree": 1, "disagree": 0}, "mean_difference": 0.035, "mean_absolute_difference_as_percent_of_the_mean_size": 0.5, "mean_absolute_difference_in_changes_between_members_as_percent_of_their_mean_size": 5.0}, "B2GP-PLYP-D3(BJ) against ωB97M-V": {"on_each_member's_sign": {"agree": 2, "disagree": 0}, "on_each_pair's_order": {"agree": 1, "disagree": 0}, "mean_difference": 0.045, "mean_absolute_difference_as_percent_of_the_mean_size": 0.6, "mean_absolute_difference_in_changes_between_members_as_percent_of_their_mean_size": 1.7}, "CCSD(T) against ωB97M-V": {"on_each_member's_sign": {"agree": 2, "disagree": 0}, "on_each_pair's_order": {"agree": 1, "disagree": 0}, "mean_difference": 0.045, "mean_absolute_difference_as_percent_of_the_mean_size": 0.6, "mean_absolute_difference_in_changes_between_members_as_percent_of_their_mean_size": 5.0}}}, {"quantity": "the adiabatic electron affinity, in eV", "methods_and_checks": ["Single points in PySCF, in a triple-zeta basis with diffuse functions (quadruple zeta for CCSD(T)), on ωB97X-D3(BJ) structures, with a shared spin–orbit shift and, unless the value is vertical, zero-point energy. A member may never have been made. Each ion has the lowest form that any start reached. Other isomers weren't searched for, and may lie lower. The check that follows covers only the members that are marked as within it. On 36 measured adiabatic electron affinities of transition metals' compounds (mostly oxides and carbonyls, with only two halides), ωB97M-V is off by a mean of 0.20 eV (9.8%), which passes the limit of 12% that was set beforehand, as do its trends."], "members": [{"member": "TiF2", "ωB97M-V": 1.07, "PBE0-D3(BJ)": 0.84, "r²SCAN-D4": 0.83, "B2GP-PLYP-D3(BJ)": 0.99, "CCSD(T)": 1.1}, {"member": "TiF(OH)", "note": "In the reference determinant of B2GP-PLYP-D3(BJ), TiF(OH)⁻ is a mixture of spins (⟨S²⟩ is 1.01, against 0.75 for a pure doublet), which makes B2GP-PLYP-D3(BJ) less sure.", "ωB97M-V": 0.77, "PBE0-D3(BJ)": 0.56, "r²SCAN-D4": 0.53, "B2GP-PLYP-D3(BJ)": 0.63, "CCSD(T)": 0.79}], "agreement": {"margin": 0.05, "all methods": {"on_each_member's_sign": {"agree": 2, "disagree": 0}, "on_each_pair's_order": {"agree": 1, "disagree": 0}}, "PBE0-D3(BJ) against ωB97M-V": {"on_each_member's_sign": {"agree": 2, "disagree": 0}, "on_each_pair's_order": {"agree": 1, "disagree": 0}, "mean_difference": -0.22, "mean_absolute_difference_as_percent_of_the_mean_size": 23.9, "mean_absolute_difference_in_changes_between_members_as_percent_of_their_mean_size": 6.7}, "r²SCAN-D4 against ωB97M-V": {"on_each_member's_sign": {"agree": 2, "disagree": 0}, "on_each_pair's_order": {"agree": 1, "disagree": 0}, "mean_difference": -0.24, "mean_absolute_difference_as_percent_of_the_mean_size": 26.1, "mean_absolute_difference_in_changes_between_members_as_percent_of_their_mean_size": 0.0}, "B2GP-PLYP-D3(BJ) against ωB97M-V": {"on_each_member's_sign": {"agree": 2, "disagree": 0}, "on_each_pair's_order": {"agree": 1, "disagree": 0}, "mean_difference": -0.11, "mean_absolute_difference_as_percent_of_the_mean_size": 12.0, "mean_absolute_difference_in_changes_between_members_as_percent_of_their_mean_size": 20.0}, "CCSD(T) against ωB97M-V": {"on_each_member's_sign": {"agree": 2, "disagree": 0}, "on_each_pair's_order": {"agree": 1, "disagree": 0}, "mean_difference": 0.025, "mean_absolute_difference_as_percent_of_the_mean_size": 2.7, "mean_absolute_difference_in_changes_between_members_as_percent_of_their_mean_size": 3.3}}}, {"quantity": "the peak of the total cross section for ionisation by electrons, in Å²", "methods_and_checks": ["The binary-encounter-Bethe (BEB) model, on PySCF's Hartree–Fock orbitals with its threshold moved to DFT's ionisation energy, or on G₀W₀'s levels from ωB97X-D3(BJ). Both have core potentials beyond Ne. On 1 measured peak cross section of a transition metal's compound, BEB on Hartree–Fock's levels is off by 0.30 Å² (2.0%), but that is too few to judge."], "members": [{"member": "TiF2", "BEB on Hartree–Fock's levels": 5.23, "BEB on G₀W₀'s levels": 6.34}, {"member": "TiF(OH)", "BEB on Hartree–Fock's levels": 6.23, "BEB on G₀W₀'s levels": 7.44}], "agreement": {"BEB on G₀W₀'s levels against BEB on Hartree–Fock's levels": {"on_each_member's_sign": {"agree": 2, "disagree": 0}, "on_each_pair's_order": {"agree": 1, "disagree": 0}, "mean_difference": 1.16, "mean_absolute_difference_as_percent_of_the_mean_size": 20.2, "mean_absolute_difference_in_changes_between_members_as_percent_of_their_mean_size": 10.0}}}, {"quantity": "the mean static electronic polarisability, in Å³", "methods_and_checks": ["ωB97M-V without its VV10 term, in PySCF, with all electrons in x2c-TZVPPall and diffuse functions. The polarisability is the electronic part alone, from the dipole in small static fields. The check that follows covers only the members that are marked as within it. On 16 measured polarisabilities (of hydrides, halides, three metallocenes and OsO4), ωB97M-V is off by a mean of 0.31 Å³ (3.6%), which passes the limit of 6% that was set beforehand, as do its trends."], "members": [{"member": "TiF2", "ωB97M-V": 7.92}, {"member": "TiF(OH)", "ωB97M-V": 8.52}]}]}